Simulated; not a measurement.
{"formula": "Rb6AgCl5", "space_group": "C2/m", "property": "electric field gradients and quadrupole couplings", "method": {"name": "r²SCAN+rVV10", "program": "dft", "known_error": "In our tests on 74 crystals, 83 quadrupole couplings of various elements lay typically 10% from the measured ones, and within 25% four times in five, though small ones can be far off."}, "notes": ["The gradients are for atoms at rest. Vzz is the tensor's principal value of largest size. A coupling is the size of eQVzz/h, for the isotope's tabulated quadrupole moment Q (Stone, IAEA, INDC(NDS)-0833, 2021). A site's number counts its element's sites in the structure's order.", "The remaining notes are on the crystal's structure and ground state.", "r²SCAN+rVV10 puts Cu's and Ag's filled d levels too high, so such a compound's gap is typically 1 to 2 eV too narrow, and can close."], "values": {"sites": {"Rb1": {"Vzz_1e21_V_per_m2": -0.33, "asymmetry": 0.68, "isotope": "87Rb", "quadrupole_coupling_size_MHz": 1.08, "highest_NQR_line_MHz": 0.579}, "Rb2": {"Vzz_1e21_V_per_m2": -0.31, "asymmetry": 0.2, "isotope": "87Rb", "quadrupole_coupling_size_MHz": 1.0, "highest_NQR_line_MHz": 0.504}, "Ag": {"Vzz_1e21_V_per_m2": -0.135, "asymmetry": 0.19}, "Cl1": {"Vzz_1e21_V_per_m2": 0.7, "asymmetry": 0.61, "Vzz_axis": "along b", "isotope": "35Cl", "quadrupole_coupling_size_MHz": 1.38, "highest_NQR_line_MHz": 0.73}, "Cl2": {"Vzz_1e21_V_per_m2": 0.36, "asymmetry": 0.08, "Vzz_axis": "at 50° to its shortest bond (to Rb)", "isotope": "35Cl", "quadrupole_coupling_size_MHz": 0.709, "highest_NQR_line_MHz": 0.355}, "Cl3": {"Vzz_1e21_V_per_m2": 0.42, "asymmetry": 0.12, "Vzz_axis": "at 72° to its shortest bond (to Rb)", "isotope": "35Cl", "quadrupole_coupling_size_MHz": 0.83, "highest_NQR_line_MHz": 0.416}}}, "structure": {"cell": {"a": 8.132, "b": 14.079, "c": 8.125, "beta": 109.52}, "sites": [["Rb", "4i", 0.2607, 0, 0.7433], ["Rb", "8j", 0.2409, 0.3266, 0.7435], ["Ag", "2a", 0, 0, 0], ["Cl", "2d", 0, 0.5, 0.5], ["Cl", "4g", 0, 0.3329, 0], ["Cl", "4h", 0, 0.1631, 0.5]], "relaxed_in": "r²SCAN+rVV10", "starting_structure": "a calculated one from the Alexandria database"}, "ground_state": {"method": "r²SCAN+rVV10", "program": "dft", "energy_above_hull_meV_per_atom": 65, "magnetic_order": "none"}, "notes_on_the_results": {"notes": ["By Löwdin's projections, Cl1's p orbital along the axis of Vzz holds 1.94 electrons, and the two across it 1.94 each on average; Cl2's p orbital along the axis of Vzz holds 1.94 electrons, and the two across it 1.94 each on average; Cl3's p orbital along the axis of Vzz holds 1.94 electrons, and the two across it 1.94 each on average. These counts move charge from anions to cations, so they compare only between sites with like neighbours, and to about 0.03 electron. In our tests an imbalance of under 0.2 electron followed the gradient poorly."]}, "run_times": {"this_property": ["r²SCAN+rVV10 single point with electric field gradients (12 atoms, 100 k-points): 5 s on 16 vCPUs (AMD EPYC).", "r²SCAN+rVV10 single point (12 atoms, 100 k-points): 6 s on 16 vCPUs (AMD EPYC).", "Together these used 2.9 vCPU-minutes."]}}